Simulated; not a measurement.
{"formula": "In2(CN2)3", "space_group": "R-3c", "property": "point defect", "of": {"defect": "interstitial N"}, "method": {"name": "HSE06 supercell at one k-point, with the atoms held where r²SCAN left them after a search in PBEsol, and corrected for its size", "program": "VASP 6.6.1, with our DFT code for the band gap and the permittivities, and pydefect 0.10.1 for the correction"}, "notes": ["Charges from +3 to −3 were calculated, in a supercell of 66 atoms whose images lie 10.3 Å apart. There, at one mean-value k-point, away from Γ, VASP relaxed 23 defect structures with PBEsol, and then, with r²SCAN, the best at each charge that the defect held. A relaxation stops, often at its first step in the second functional, once it is predicted to gain under 4 meV more in the first or 8 meV in the second, and that gain is counted. One that runs out of steps may have up to 50 meV left. The size correction (after Kumagai and Oba) uses a static permittivity of 6.3 to 14.2 by axis.", "Each charge's spin was chosen at a k-point that splits degenerate levels, and in PBEsol unless another came close there, so a higher one may be the true one. Only its likeliest places were calculated, so a lower one may have been missed. Only the nearest neighbours are listed, so longer bonds may be left out.", "The remaining notes are on the crystal's structure and ground state.", "The gap in r²SCAN is typically 20 to 30% too narrow, by our tests."], "caution": "Some of these results are doubtful; see the notes after them.", "structure": {"cell": {"a": 6.094, "c": 28.914}, "sites": [["In", "12c", 0, 0, 0.1638], ["C", "18e", 0.303, 0, 0.25], ["N", "36f", 0.0047, 0.3987, 0.9574]], "relaxed_in": "r²SCAN", "starting_structure": "a calculated one from the Alexandria database"}, "values": {"host_band_gap_eV": 3.37, "stable_charges": [3, 2, 1, 0, -1, -3], "further_charges_may_be_stable": true, "transition_levels": [{"charges": "+3/+2", "above_valence_band_eV": 0.42, "below_conduction_band_eV": 2.95}, {"charges": "+2/+1", "above_valence_band_eV": 0.98, "below_conduction_band_eV": 2.38}, {"charges": "+1/0", "above_valence_band_eV": 1.01, "below_conduction_band_eV": 2.36}, {"charges": "0/-1", "above_valence_band_eV": 2.2, "below_conduction_band_eV": 1.17}, {"charges": "-1/-3", "above_valence_band_eV": 3.18, "below_conduction_band_eV": 0.18}]}, "ground_state": {"method": "r²SCAN", "program": "our DFT code", "energy_above_hull_meV_per_atom": 0, "magnetic_order": "none"}, "notes_on_the_results": {"notes": ["VASP then ran HSE06 on eight of the defect's structures and on the perfect cell, with the atoms held. Those are the states that were stable in r²SCAN or might become so, and the hybrid hasn't tested any other charge. The valence-band top is the perfect cell's highest level, moved by r²SCAN's step from its k-point to the true top, and the gap of 3.4 eV is HSE06's by our DFT code.", "As the Fermi level rises through the gap, the defect's charge goes from +3 to +2, then +1, then 0, then −1, then −3. (+3/+2) lies 0.42 eV above the valence-band top and 2.95 eV below the conduction-band bottom. (+2/+1) lies 0.98 eV above the valence-band top and 2.38 eV below the conduction-band bottom. (+1/0) lies 1.01 eV above the valence-band top and 2.36 eV below the conduction-band bottom. (0/−1) lies 2.20 eV above the valence-band top and 1.17 eV below the conduction-band bottom. (−1/−3) lies 3.18 eV above the valence-band top and 0.18 eV below the conduction-band bottom. It takes more than one electron at once (negative U), and there the charge −2 lies 0.36 eV higher.", "Counting from the valence-band top, the study from r²SCAN's energies, in the same gap, has (+3/+2) at 0.35 eV; (+2/+1) at 0.84 eV; (+1/0) at 0.93 eV; (0/−1) at 2.11 eV; (−1/−3) at 3.12 eV.", "At a charge of −3, it has 2 C at 1.35 to 1.39 Å, and 2 C atoms have moved 0.5 to 0.7 Å towards it. At a charge of −1, it has 1 C at 1.29 Å. At a charge of 0, with one unpaired electron and 59% of the atoms' spin on one N, it has 1 C at 1.36 Å and 1 N at 1.47 Å. At a charge of +1, it has 1 C at 1.17 Å, and one N atom has moved 1.3 Å off its site. At a charge of +2, with one unpaired electron and 71% of the atoms' spin on one N, it has 2 N at 1.38 to 1.43 Å, and 2 N atoms have moved 0.7 to 0.9 Å towards it.", "At a charge of +3, HSE06 leaves a force of 1.1 eV/Å, net of any in the perfect cell, on an atom, so that state might gain up to some tenths of an eV by relaxing.", "That near the conduction-band bottom, and at so high a charge, (−1/−3) may not lie in the gap at all, given the error of the correction for the cell's size. The search stops at a charge of +3, though the defect has more electrons to lose. So a level may be missing where the Fermi level is low.", "The charge +1 is stable by only 0.02 eV, which is within this method's error, so it may not be stable at all. In the study in r²SCAN, the last hole at a charge of +3 is bound hardly more deeply, if at all, than one that traps itself in the perfect crystal, which gains 0.27 eV with its self-interaction avoided. So it may belong or pass to the host, and that charge may not be stable. HSE06 often makes so wide a gap too narrow, by a few tenths of an eV or, in the widest, by over 2 eV, so levels may lie further from one edge or both than is given, and one just inside the true gap may be missed."], "on_the_method": {"known_error": "This sort of defect wasn't checked systematically, but donors' levels deeper than 0.1 eV were 0.3 eV from measured ones on average, and anion vacancies' 0.5 eV."}}, "run_times": {"this_property": ["Our DFT code, r²SCAN single point (22 atoms, 32 k-points): 6 s on 4 vCPUs (Intel Xeon Platinum 8375C).", "Our DFT code, HSE06 single point with band energies (22 atoms, 32 k-points, bands at 1 k-point): 28 s on 16 vCPUs (AMD EPYC).", "Our DFT code, r²SCAN single point with band energies (22 atoms, 64 k-points, bands at 4 k-points): 2 s on one H100 GPU.", "Our DFT code, r²SCAN DFPT Γ-point phonons, permittivity and Born charges with their ground state (22 atoms, 49 k-points, further k-points of its own for the field's response): 2.1 min on 4 vCPUs (AMD EPYC).", "pydefect, finite-size charge corrections, 41 runs: 2 to 7 s each on 4 vCPUs, summing to 1.8 min.", "Its runs, timed or not, include those on the perfect crystal, and the semilocal search for the defect's structures."]}}